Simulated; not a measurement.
{"formula": "C24H22FeN4O2", "space_group": "P-1", "property": "refractive index and optical absorption", "method": {"name": "r²SCAN+rVV10 by independent particles, moved to HSE06's gap, without excitons, local fields, phonons or spin–orbit coupling", "program": "dft"}, "notes": ["The onsets rest on HSE06's gap, which is too narrow in such crystals, and leave out excitons, which lower a real edge and so take back much of that error, or reverse it. In our two tests, that gap lay 0.3 and 0.4 eV above the measured edge of absorption.", "Coordinates of k are in the reciprocal axes of the conventional cell.", "The remaining notes are on the crystal's structure and ground state.", "In a crystal of molecules, the gap in r²SCAN+rVV10 was typically 35 to 45% narrower than by G₀W₀ in our tests."], "caution": "Some of these results are doubtful; see the notes after them.", "values": {"refractive_index_at_long_wavelengths": 1.77, "electronic_permittivity": 3.12, "refractive_index_at_589_nm": 1.8, "refractive_index_at_589_nm_by_polarisation": {"at 38° from c": 1.69, "at 14° from a": 1.83, "at 30° from b": 1.88}, "birefringence_at_long_wavelengths": 0.172, "birefringence_at_589_nm": 0.192, "abbe_number": 33, "onset_of_direct_absorption_at_1_per_μm_eV": 4.69, "onset_above_band_gap_eV": 0.3, "onset_of_direct_absorption_at_10_per_μm_eV": 5.46, "direct_absorption_at_589_nm_per_μm": 0, "efficiency_of_an_ideal_solar_cell_0.5_μm_thick_by_direct_absorption_percent": 0.0}, "structure": {"cell": {"a": 6.317, "b": 7.755, "c": 9.729, "alpha": 84.7, "beta": 88.94, "gamma": 85.15}, "sites": [["N", "2i", 0.0527, 0.8865, 0.3684], ["N", "2i", 0.2757, 0.3377, 0.6846], ["H", "2i", 0.0621, 0.1785, 0.6731], ["H", "2i", 0.0661, 0.6618, 0.1273], ["H", "2i", 0.0853, 0.6948, 0.5296], ["H", "2i", 0.1769, 0.4731, 0.3478], ["H", "2i", 0.181, 0.5396, 0.803], ["H", "2i", 0.2337, 0.269, 0.0686], ["H", "2i", 0.2528, 0.8654, 0.5385], ["H", "2i", 0.3216, 0.0052, 0.7967], ["H", "2i", 0.4069, 0.8312, 0.0442], ["H", "2i", 0.4004, 0.1494, 0.5617], ["H", "2i", 0.475, 0.3254, 0.2222], ["Fe", "1a", 0, 0, 0], ["C", "2i", 0.005, 0.8908, 0.819], ["C", "2i", 0.0763, 0.2243, 0.0726], ["C", "2i", 0.0823, 0.739, 0.0302], ["C", "2i", 0.1253, 0.0286, 0.2984], ["C", "2i", 0.1868, 0.7813, 0.4693], ["C", "2i", 0.2159, 0.924, 0.8562], ["C", "2i", 0.2626, 0.8298, 0.9863], ["C", "2i", 0.3122, 0.4802, 0.7453], ["C", "2i", 0.3297, 0.5281, 0.3378], ["C", "2i", 0.3628, 0.6788, 0.3985], ["C", "2i", 0.435, 0.2619, 0.6136], ["C", "2i", 0.4948, 0.4464, 0.2654], ["O", "2i", 0.2908, 0.0897, 0.3289]], "relaxed_in": "r²SCAN+rVV10", "starting_structure": "a measured one from the Crystallography Open Database"}, "ground_state": {"method": "r²SCAN+rVV10", "program": "dft", "energy_above_hull_meV_per_atom": 198, "magnetic_order": "none"}, "notes_on_the_results": {"notes": ["The shift to HSE06's gap, of 1.60 eV, is probably set by d or f levels. It would then be false for the other transitions, and this spectrum far from the real one.", "Every transition is moved up by 1.60 eV, which makes the least direct gap 4.41 eV, as in HSE06. The band gap in HSE06 is 4.39 eV, and without phonons nothing is absorbed between the two.", "The transition across r²SCAN+rVV10's least direct gap, at the zone-boundary point k = (0, 0.5, 0), is forbidden or nearly so: its Kane energy 2|p|²/m is under 0.01 eV. The first transition at that point whose mean Kane energy is 1 eV or more lies 1.66 eV higher.", "Some polarisation reaches 1 per μm at 4.56 eV, and at 5.12 eV all of them do, a spread of 0.57 eV. The first polarisation lies at 46° from c and the last at 43° from b, 24° apart. In between, the strongest absorption falls back to 1.1 per μm, at 4.92 eV.", "Up to 11 eV, the mean ε₂, smoothed by 0.1 eV, has peaks of 1.3 at 5.6 eV, 5.3 at 6.8 eV, 4.0 at 7.8 eV and 2.0 at 8.9 eV.", "If this gap lies between the filled and the empty d levels of Fe, HSE06 may overstate it, since in pyrite it sets such levels over 1 eV farther apart than GW does (Zhang and Jiang, 2021, Front. Chem. 9, 747972). The onsets would then be too high, and the index too low.", "The remaining notes are on the crystal's structure and ground state.", "Its volume ends 5% smaller than in the measured structure from which it began. The calculation leaves out thermal and zero-point expansion."], "on_the_method": {"known_error": "In our test on pyrite, in which so large a shift was set by d levels, this method put the edge of absorption over 1 eV too high."}}, "run_times": {"this_property": ["HSE06 single point with band energies (53 atoms, 24 k-points, bands at 4 k-points): 24 s on 32 vCPUs (AMD EPYC).", "r²SCAN+rVV10 single point with independent-particle optics (53 atoms, 40 k-points, 209 bands, k·p interpolation between the k-points): 43 s on 16 vCPUs (AMD EPYC).", "r²SCAN+rVV10 single point with independent-particle optics (53 atoms, 40 k-points, 1 k-point for the optics, 77 empty bands): 23 s on 16 vCPUs (AMD EPYC).", "Together these used 30 vCPU-minutes."]}}